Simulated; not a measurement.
{"formula": "FeRh2Zn", "space_group": "Fm-3m", "property": "magnetic ground state among collinear orders", "method": {"name": "r²SCAN", "program": "dft", "known_error": "On metals of V to Ni other than oxides and halides in our tests, it told rightly whether a magnet has a net moment or is an antiferromagnet in 82 of 96, made strong magnets' net moments 14% too large on average, and gave moments to 13 of 22 that have no magnetic order. Its competing phases and elements may have used any of our builds. Put on one zero, their energies agreed within 0.13 meV per atom in nine of ten, but about one magnetic run in fifty ended in another state."}, "notes": ["The moments are spins alone, and a site's is that within a sphere whose radius is about 0.4 of its atom's shortest bond.", "The polarisation is averaged over about 0.1 eV.", "Moments that are too large can reverse the polarisation's sign, as they do in iron.", "In our tests r²SCAN made most magnetic metals' net moments too large, a few by over half. A weak moment can be several times too large, and even a large one may not be real."], "caution": "Some of these results are doubtful; see the notes after them.", "values": {"magnetic_order": "ferromagnetic", "kind_of_order_is_decided_in_this_method": true, "net_moment_μB_per_formula_unit": 4.41, "magnetisation_T": 0.97, "site_moments_μB": {"Fe": 3.38, "Rh": 0.63, "Zn": -0.03}, "spin_polarisation_at_fermi_level_percent": 18, "list_of_orders": [{"order": "parallel spins", "energy_meV_per_magnetic_atom": 0}, {"order": "spins opposed in 1/4 of the Fe–Fe pairs at 4.22 Å and half at 5.96 Å", "energy_meV_per_magnetic_atom": 102}, {"order": "spins opposed in half of the Fe–Fe pairs at 4.22 Å and all at 5.96 Å", "energy_meV_per_magnetic_atom": 204}, {"order": "spins opposed in 2/3 of the Fe–Fe pairs at 4.22 Å and none at 5.96 Å", "energy_meV_per_magnetic_atom": 210}]}, "structure": {"cell": {"a": 5.963}, "sites": [["Fe", "4a", 0, 0, 0], ["Rh", "8c", 0.25, 0.25, 0.25], ["Zn", "4b", 0.5, 0.5, 0.5]], "relaxed_in": "r²SCAN", "starting_structure": "a calculated one from the Open Quantum Materials Database"}, "ground_state": {"method": "r²SCAN", "program": "dft", "energy_above_hull_meV_per_atom": 0}, "notes_on_the_results": {"notes": ["By their coarse meshes of k-points, the list's energies can be several meV off.", "This is the lowest state found from seven collinear starts. The list's distances and energies, per Fe, are from rougher runs with fewer k-points, on the structure relaxed from parallel spins. With the two compared states relaxed and with the full k-points, the best other state of short period (spins opposed in half of the pairs at 4.22 Å and all at 5.96 Å) lies 203 meV per Fe higher. An order that turns over less often, as with two layers up and two down, or unevenly, as with one spin in four, lies closer to parallel spins, at +102 meV per Fe in the rougher runs, but isn't counted as the best other state. The list leaves out further states, from +233 up."]}}